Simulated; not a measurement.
{"formula": "MgZn3S4", "space_group": "P-43m", "property": "point defect", "of": {"defect": "interstitial S"}, "method": {"name": "r²SCAN supercell at one k-point, searched from several starting structures in PBEsol, corrected for its size, and set against HSE06's band edges", "program": "VASP 6.6.1, with our DFT code for the band edges and the permittivity, and pydefect 0.10.1 for the correction", "known_error": "This sort of defect wasn't checked systematically, but donors' levels deeper than 0.1 eV were 0.4 eV from measured ones on average, and anion vacancies' 0.6 eV; formation energies were 0.5 eV off for Schottky and Frenkel pairs, nearly all in halides, and a like calculation of neutral oxygen vacancies was 0.8 eV off."}, "notes": ["The remaining notes are on the crystal's structure and ground state.", "The gap in r²SCAN is typically 20 to 30% too narrow, by our tests."], "caution": "Some of these results are doubtful; see the notes after them.", "values": {"host_band_gap_eV": 3.57, "stable_charges": [2, 1, 0, -2], "transition_levels": [{"charges": "+2/+1", "above_valence_band_eV": 0.47, "below_conduction_band_eV": 3.1}, {"charges": "+1/0", "above_valence_band_eV": 0.57, "below_conduction_band_eV": 3.0}, {"charges": "0/-2", "above_valence_band_eV": 3.03, "below_conduction_band_eV": 0.54}], "formation_energy_with_fermi_level_at_valence_band_top_eV": {"+3": 1.56, "+2": 0.88, "+1": 1.35, "0": 1.93, "-2": 7.99}, "formation_energy_with_fermi_level_in_mid_gap_eV": 1.93, "growth_for_these_energies": {"favours_the_defect": "most", "chemical_potentials_from_elements_at_0_K_eV": {"S": 0.0}, "in_equilibrium_with": ["the phases into which the crystal would decompose, in its place", "elemental S"]}, "opposite_growth": {"chemical_potentials_from_elements_at_0_K_eV": {"S": -1.96}, "in_equilibrium_with": ["the phases into which the crystal would decompose, in its place", "elemental Zn", "solid ZnS from the Materials Project"], "adds_to_formation_energy_eV": 1.96}, "unpaired_electrons": {"+2": 0, "+1": 1, "0": 0, "-2": 0}}, "structure": {"cell": {"a": 5.458}, "sites": [["Mg", "1a", 0, 0, 0], ["Zn", "3c", 0, 0.5, 0.5], ["S", "4e", 0.2562, 0.2562, 0.2562]], "relaxed_in": "r²SCAN", "starting_structure": "a calculated one from the Materials Project"}, "ground_state": {"method": "r²SCAN", "program": "our DFT code", "energy_above_hull_meV_per_atom": 19, "magnetic_order": "none"}, "notes_on_the_results": {"notes": ["Charges from +4 to −2 were calculated, in a supercell of 48 atoms whose images lie 9.5 Å apart. There, at one mean-value k-point, away from Γ, VASP relaxed a range of defect structures with PBEsol, and then, with r²SCAN, the best at each charge that the defect held. A relaxation stops, often at its first step in the second functional, once it is predicted to gain under 4 meV more in the first or 8 meV in the second, and that gain is counted. One that runs out of steps may have up to 50 meV left. The size correction (after Kumagai and Oba) uses a static permittivity of 8.0.", "Aligned by the mean electrostatic potential, HSE06's valence-band top lies 0.46 eV below r²SCAN's, and its conduction-band bottom 0.17 eV above r²SCAN's, whose gap is 2.94 eV with the supercell's settings. Unless it is said below, a deep level stays put while those edges move, so its depth changes by that edge's shift.", "The level (0/−2) takes more than one electron at once (negative U), and there the charge −1 lies 0.24 eV higher with its hole self-trapped (and its self-interaction taken out).", "At a charge of −2, it has 2 Zn at 2.22 to 2.37 Å and 2 Mg at 2.48 Å, and one S atom has moved 1.7 Å away from it. At a charge of 0, it has 1 S at 2.08 Å, 1 Zn at 2.24 Å and 1 Mg at 2.50 Å, and one S atom has moved 0.9 Å away from it. At a charge of +1, with one unpaired electron and 70% of the atoms' spin on two S, it has 1 S at 2.00 Å and 1 Zn at 2.29 Å, and one S atom has moved 0.9 Å away from it. At a charge of +2, it has 2 S at 2.09 Å and 1 Zn at 2.36 Å, and one Zn atom has moved 1.3 Å away from it.", "These energies put the crystal 19 meV per atom above its competing phases of other formulas, which is within the functional's error, so it is taken as level with them, which narrows the chemical potentials' range or fixes them.", "The following capture's numbers are only for information, and aren't settled, since one of its two states is never stable. At a charge of −1 the defect can capture an electron from the conduction-band bottom, which frees 0.78 eV. The atoms then move, and give 0.84 eV to phonons, which is more than that, so it gives off no light. Of that relaxation, 0.12 eV is the correction for the cell's size, mostly for the ions' polarisation beyond it. The motion and its forces are only those within the cell. By the forces that set off that motion, the phonons' mean energy is 32 meV, and so the Huang–Rhys factor is 26. The two states' parabolas cross 0.00 eV up, which is the classical barrier to capture without light. Any error in HSE06's gap passes into these energies. This capture is at the level (−1/−2), 2.79 eV above the valence-band top and 0.78 eV below the conduction-band bottom. That isn't among the levels above, since the state at a charge of −1 misses being stable by 0.24 eV where it comes nearest. In that state the hole traps itself. It is shared by two S, which close from 3.04 to 2.70 Å and hold 36% and 33% of its orbital. Stiff modes rule the phonons' mean energy, so the Huang–Rhys factor is a lower bound.", "Its structures include those of a second search, for the crystal's doping limits, which chooses its own starting structures and charges. The best structure at a charge of −2 came from the search for a trapped hole, one of whose distortions stays when the hole is taken out. That search was then made again. Each of those new best structures, as PBEsol had it, was also relaxed at the charges beside its own, which gave no clearly lower state in which the defect holds its charge. Such a structure was kept in place of the first search's only if r²SCAN put it over 0.05 eV lower, both with and without the size correction and the band edges' moves. As a check, the structure that traps the hole was relaxed in r²SCAN without it, at a charge of −2. It ended level with the state that is counted.", "Where this defect's charge is +4 or +3, an atom has left its site, or a carrier lies some way off, so the defect has no clear centre. The size correction's point charge is then put at whichever of several places, among the defect's parts, makes the correction largest. One point charge describes so extended a defect only roughly, so those energies and their levels are less sure.", "The size correction reaches 2.3 eV, so the energy at a charge of +3 is less sure. The charge +1 is stable by only 0.05 eV, which is within this method's error, so it may not be stable at all. Each charge's spin was chosen at a k-point that splits degenerate levels, and in PBEsol unless another came close there, so a higher one may be the true one. Only its likeliest places were calculated, so a lower one may have been missed. Only the nearest neighbours are listed, so longer bonds may be left out. HSE06 often makes so wide a gap too narrow, by a few tenths of an eV or, in the widest, by over 2 eV, so levels may lie further from one edge or both than is given, and one just inside the true gap may be missed. The edges' error also passes into the formation energies of charged states, and of those with a shallow or localised carrier.", "At one or more charges, the potentials at the distant atoms, on which the correction for the supercell's size is aligned, disagree among themselves. So that correction is unusually uncertain there, and the values that it's likeliest to spoil aren't given."]}, "run_times": {"this_property": ["Our DFT code, r²SCAN single point (8 atoms, 54 k-points): 6 s on 4 vCPUs (AMD EPYC).", "Our DFT code, HSE06 single point with band energies (8 atoms, 54 k-points, bands at 1 k-point): 13 s on 16 vCPUs (AMD EPYC).", "Our DFT code, r²SCAN single point with band energies (8 atoms, 108 k-points, bands at 4 k-points): 4 s on 4 vCPUs (AMD EPYC).", "Our DFT code, r²SCAN DFPT Γ-point phonons, permittivity and Born charges with their ground state (8 atoms, 5×5×5 k-mesh, further k-points of its own for the field's response): 27 s on 16 vCPUs (Intel Xeon).", "pydefect, finite-size charge corrections, 40 runs: 2 to 5 s each on 4 vCPUs, summing to 1.7 min.", "Its runs, timed or not, include those on the perfect crystal, and any on an element, but not those behind its hull of competing phases."]}}